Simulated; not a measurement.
{"formula": "CrMnIr2", "space_group": "P4/mmm", "property": "optical response and colour of a metal", "method": {"name": "r²SCAN", "program": "dft", "known_error": "In our tests on 21 metals, its reflectance near 633 nm missed the measured one by 4 percentage points in the median, but by 19 to 28 in copper, TiN and AuAl₂, and in an earlier test by 38 in VN."}, "notes": ["The spectrum is that of independent particles, without local fields or spin–orbit coupling. The free electrons' damping isn't calculated, but taken as 0.1 eV. The transitions between bands are smeared by 0.1 eV, and their lifetimes, which would smooth peaks and dips, are left out.", "A reflectance is a flat surface's at normal incidence, and the colour is that of its mirror reflection in daylight. They and ε are means over polarisations. The film is free-standing and has that mean ε, and the sunlight is AM1.5G. The sphere is far smaller than the wavelength, and a value for a range is a mean over photon energy.", "These are the figures of the magnetic order that is given, and can change much with that order. The plasma energy and colour can be far off if the moments are false.", "The lowest plasmon is taken as the first energy at which ε₁ rises through zero with an ε₂ under 2, or under 5 if that zero is sharp.", "The remaining notes are on the crystal's structure and ground state.", "r²SCAN can give a metal moments that are too large, or that the real one lacks, and can choose the wrong order."], "structure": {"cell": {"a": 3.84, "c": 3.678}, "sites": [["Cr", "1a", 0, 0, 0], ["Mn", "1c", 0.5, 0.5, 0], ["Ir", "2e", 0, 0.5, 0.5]], "relaxed_in": "r²SCAN", "starting_structure": "a calculated one from the Alexandria database"}, "values": {"unscreened_plasma_energy_of_free_electrons_eV": 5.52, "least_unscreened_plasma_energy_over_polarisations_eV": 4.93, "polarisation_of_plasmon_and_onset": "across c", "lowest_plasmon_eV": null, "interband_onset_eV": null, "reflectance_percent": {"450 nm": 66, "550 nm": 62, "633 nm": 59, "650 nm": 59}, "permittivity_at_633_nm": {"ε1": 12, "ε2": 36}, "interband_ε2": {"0.5 eV": 37, "0.75 eV": 42, "1 eV": 38, "1.25 eV": 27, "1.5 eV": 26, "2 eV": 36, "3 eV": 31, "5 eV": 7.9}, "colour_CIELAB": {"L*": 83, "a*": -1, "b*": -4, "C*": 4}, "sunlight_absorbed_by_an_opaque_piece_percent": 37, "daylight_through_a_10_nm_film_percent": 10, "width_of_hyperbolic_range_eV": 0.0, "absorption_of_a_small_sphere_in_water_um2_per_um3": {"400 to 700 nm": 6.8, "700 to 1350 nm": 3.7}, "mean_interband_ε2_from_800_to_2500_nm": 35}, "ground_state": {"method": "r²SCAN", "program": "dft", "energy_above_hull_meV_per_atom": 0, "magnetic_order": "ferrimagnetic"}, "notes_on_the_results": {"notes": ["The free electrons' plasma energy is 5.52 eV (5.8 across c and 4.9 along c). The plasmon is given for light polarised across c, where the crystal conducts best. That polarisation's ε₁ first rises through zero at 1.34 eV, but with an ε₂ of 25 that is too damped to count as a plasmon. That polarisation has no plasmon up to 24 eV.", "Up to 8 eV, the mean ε₂ of the transitions between bands has local peaks of 45 at 0.8 eV and 42 at 2.4 eV. For light polarised across c, the ε₂ of the transitions between bands is already over 1 at 0.3 eV, the lowest energy that is looked at, so no onset is given.", "Between 0.5 and 5 eV, a small sphere of it in water absorbs with its most prominent peak at 1.36 eV, where its cross-section for each volume is 4.8 μm² per μm³ and ε is 1.2 + 25i for the polarisation that absorbs most. By 5 eV that cross-section has risen further, to 57. The sphere's plasmon needs ε₁ near −3.5 and a small ε₂.", "From 0.87 eV to 1.34 eV, ε₁ is negative for one polarisation and positive for another, and that is the widest of several such stretches. But to count as hyperbolic it has to be larger in size than ε₂ in both, and no such range is 0.05 eV wide. Within that stretch it comes nearest at 1.08 eV, where ε is −17 + 40i across c and 15 + 27i along c."]}, "run_times": {"this_property": ["r²SCAN single point with independent-particle optics (4 atoms, 3,744 k-points, 1,872-point k-mesh for the optics, 71 bands, k·p interpolation between the k-points, spin-polarised): 1.8 min on 4 vCPUs (AMD EPYC)."]}}